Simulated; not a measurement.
{"formula": "CuAu2GeTe4", "space_group": "I-4", "property": "Mössbauer parameters", "of": {"nucleus": "197Au"}, "method": {"name": "r²SCAN+rVV10", "program": "dft", "known_error": "Those of linear gold(I) were 11 to 38% too small, and those of square-planar gold(III) up to 1.9 mm/s off, most of all where the measured one is near zero."}, "notes": ["Spin–orbit coupling is left out, which can move the gradients at and beside Au and Te. In our tests it moved some heavy elements' by next to nothing, and Bi's in Bi₂Se₃ by over half."], "structure": {"cell": {"a": 6.138, "c": 12.005}, "sites": [["Cu", "2a", 0, 0, 0], ["Au", "2b", 0, 0, 0.5], ["Au", "2c", 0, 0.5, 0.25], ["Ge", "2d", 0, 0.5, 0.75], ["Te", "8g", 0.235, 0.2429, 0.8794]], "relaxed_in": "r²SCAN+rVV10", "starting_structure": "a calculated one from the Alexandria database"}, "values": {"sites": {"Au1": {"isomer_shift_mm_per_s": null, "quadrupole_splitting_mm_per_s": 0.04, "Vzz_1e21_V_per_m2": 0.37, "asymmetry": 0, "Vzz_axis": "along c"}, "Au2": {"isomer_shift_mm_per_s": null, "quadrupole_splitting_mm_per_s": 0.59, "Vzz_1e21_V_per_m2": 5.6, "asymmetry": 0, "Vzz_axis": "along c"}}}, "ground_state": {"method": "r²SCAN+rVV10", "program": "dft", "energy_above_hull_meV_per_atom": 55, "magnetic_order": "none"}, "notes_on_the_results": {"notes": ["The parameters are for atoms at rest. Velocities are for the γ ray of 77.3 keV. The splitting has the sign of eQVzz, for the ground level's tabulated quadrupole moment Q of +547 mb (Stone, IAEA, INDC(NDS)-0833, 2021). A site's number counts its element's sites in the structure's order.", "At Au1 the isomer shift comes out as +0.40 mm/s.", "At Au2 the isomer shift comes out as +0.32 mm/s.", "By Löwdin's projections in the DFT code, Au1's d orbitals hold 9.74 electrons, and dxy + dx²−y² − (dxz + dyz)/2 − dz² is −0.03, with z along the axis of Vzz; Au2's d orbitals hold 9.74 electrons, and dxy + dx²−y² − (dxz + dyz)/2 − dz² is +0.01, with z along the axis of Vzz. These counts move charge from anions to cations, so they compare only between sites with like neighbours, and to about 0.03 electron. A positive imbalance makes Vzz more positive, but uneven p orbitals, which aren't counted, often outweigh it.", "The isomer shift is against a source in Pt, from the density at the nucleus by a straight line that is fitted to the measured shifts of 12 sites. It misses those by nearly a fifth of their range, so the shift isn't given as a value."]}, "run_times": {"this_property": ["r²SCAN+rVV10 single point with electric field gradients (8 atoms, 2,000 k-points): 5.6 min on 4 vCPUs (Intel Xeon).", "r²SCAN+rVV10 single point with electric field gradients on a coarser k-mesh as a check (8 atoms, 864 k-points): 88 s on 4 vCPUs (Intel Xeon).", "r²SCAN+rVV10 single point (8 atoms, 432 k-points): 23 s on 16 vCPUs (AMD EPYC).", "Together these used 34 vCPU-minutes."]}}